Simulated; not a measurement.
{"material": "amorphous SiO₂/largely crystalline HfO₂ with an oxide layer of 50% Ag and 50% Ba", "family": "dipole layers between amorphous silica and largely crystalline hafnia", "design": {"dopant": "Ag", "codopant": "Ba", "share": 50}, "added_cations_1e14_per_cm2": {"Ag": 3.63, "Ba": 3.63}, "method": "Learned potentials made this structure. NEP89 quenched the two films, and PET-MAD relaxed them, and then, with every mass set to 25 u, melted the middle of the stack at 5000 K, held it at 3200 K for 4.5 ps, cooled it to 1400 K in 9 ps and then to 100 K, and relaxed it. r²SCAN at 500 eV (PAW, Γ point, dipole correction) then relaxed it for up to 12 steps, towards 0.12 eV/Å. Atoms tagged 0 stayed where the potentials put them, and those tagged 2 moved as one body. The undoped stacks' and crystalline oxides' values were calculated beforehand in the DFT code, with the same PAW files. A threshold shift is the vacuum step of a blank, which is the same stack with a layer of HfO₂, less this stack's.", "check_against_measurements": "This method missed its check: for six elements, differences between mean shifts were 0.32 V off, where 0.25 was allowed and predicting no change gives 0.44. That supports a large change's direction, and not its size. The other quantities are unchecked. No measured shift was compared for Ag. No measured shift was compared for Ba.", "limits": "There is no silicon channel, gate metal or fixed charge, and the layer was put at the interface by hand. The potentials have no explicit long-range electrostatics. PET-MAD's energies favour large dipoles more than r²SCAN's do, so it probably exaggerates differences between layers. The slab's free faces can set its gap. The melt's height is fixed by an assumed volume for each oxide, which the added thickness mostly repeats.", "note": "This is one small glass. Its step scatters from glass to glass by 0.6 to 1.2 V, depending on the layer, so only the mean of many is a prediction. A state's shares are as the DFT code divides it among the atoms, and another division would give other shares.", "zero_of_the_shifts": "The blank only adds HfO₂ to HfO₂, which should shift nothing, yet its vacuum step lies 0.26 ± 0.05 V from that of the stack with no layer, for an unknown cause. So the zero of these shifts is unsure by about that much, and those from the blank were mostly more negative than the measured ones.", "threshold_shift_of_all_cells_V": {"mean": -1.157, "standard_error": 0.089, "cells": 121, "mean_from_the_stack_with_no_layer": -0.899}, "r2SCAN": {"vacuum_step_hafnia_less_silica_eV": -0.884, "slab_gap_eV": 2.708, "highest_filled_state_shares": {"O": 0.4, "Si": 0.02, "Hf": 0.01, "Ba": 0.01, "Ag": 0.56}, "lowest_empty_state_shares": {"O": 0.39, "Si": 0.03, "Hf": 0.02, "Ba": 0.08, "Ag": 0.47}, "threshold_shift_V": -1.115, "largest_force_left_eV_per_angstrom": 0.082, "dopants": {"Ag": {"effective_coordination_number": 2.44, "oxygen_bond_angstrom": 2.173, "share_of_its_oxygens_on_Si": 0.78, "share_of_its_oxygens_on_Hf": 0.44}, "Ba": {"effective_coordination_number": 5.02, "oxygen_bond_angstrom": 2.7, "share_of_its_oxygens_on_Si": 0.4, "share_of_its_oxygens_on_Hf": 0.7}}, "Si_O_Si_bridges": 44, "oxygens_on_one_Si": 8, "O_O_bonds": 0}, "HSE06_on_that_structure": {"vacuum_step_hafnia_less_silica_eV": -1.05, "slab_gap_eV": 3.839}, "structure_from_the_learned_potentials": {"cell_angstrom": [10.5, 10.5, 29.0], "elements": "O O O O Si O O Si O O O Si O O Si O O Si O O O O O O O O O O Si O Si O Si O O Si O Si O O O O Si O Si O O Si O O Si Si Si O O Si O O O O O Si Si O Si Si O Si Si Si O O O O O O O O O O O Hf Hf O Hf Hf O O O O O O O O O O O O O Hf O Hf O Hf O O O Hf O O O O Hf O O O O O Hf O Hf O Hf Hf Hf Hf Hf Hf Hf Hf O O O Hf Hf O O Hf O O O Hf O Hf Ba O Ag Ag Ag O Ag Ba Ba Ba O O O O", "tags": "10111101010011110011001101001001100010001001010101010111000000010100100111211111222121211122212122222212121112221111221211211111212212222222111211111111111111", "positions_angstrom": [[1.047, 2.104, 9.727], [8.316, 8.392, 5.466], [4.508, 6.839, 11.373], [9.333, 0.866, 10.374], [10.085, 2.316, 10.486], [8.941, 5.114, 12.895], [6.318, 6.711, 5.287], [4.545, 2.381, 11.774], [1.421, 1.264, 5.541], [5.535, 9.555, 13.091], [6.534, 1.057, 5.966], [5.37, 5.598, 5.979], [3.238, 2.38, 12.697], [4.503, 5.113, 9.518], [8.901, 9.976, 11.094], [8.337, 4.155, 15.371], [9.181, 1.003, 5.607], [1.27, 0.757, 8.838], [7.964, 10.371, 12.37], [6.291, 0.038, 10.536], [0.269, 9.429, 5.742], [5.67, 9.144, 5.774], [8.092, 7.505, 12.289], [3.172, 7.357, 9.135], [2.613, 5.385, 7.582], [6.822, 5.491, 11.125], [7.86, 4.992, 8.143], [8.038, 2.604, 7.324], [5.237, 5.387, 10.944], [3.978, 0.631, 5.742], [2.709, 4.539, 6.198], [9.236, 5.955, 10.319], [3.571, 7.955, 10.58], [3.137, 3.019, 6.495], [5.168, 0.045, 8.039], [8.206, 8.943, 8.366], [1.4, 10.05, 9.919], [0.126, 0.5, 6.125], [1.202, 4.577, 5.606], [2.591, 0.856, 7.911], [4.813, 4.026, 11.73], [9.595, 8.329, 7.788], [6.825, 8.054, 6.049], [2.204, 8.09, 11.461], [2.78, 1.459, 6.41], [4.344, 1.636, 10.283], [8.992, 4.563, 5.804], [8.274, 6.051, 11.697], [10.44, 6.802, 5.813], [5.831, 1.651, 12.5], [10.389, 5.257, 6.286], [1.332, 9.519, 11.479], [3.793, 6.082, 8.423], [1.86, 10.235, 12.792], [9.327, 3.475, 9.651], [6.343, 0.089, 12.196], [3.939, 5.173, 5.31], [8.042, 10.459, 7.801], [7.034, 8.044, 7.678], [0.086, 0.824, 7.737], [4.993, 6.322, 7.38], [9.786, 8.22, 6.172], [7.77, 4.099, 6.794], [8.313, 8.976, 9.956], [9.235, 4.966, 9.013], [4.94, 0.206, 9.668], [6.305, 4.276, 6.135], [5.329, 0.082, 6.416], [9.483, 4.805, 14.455], [7.97, 1.132, 6.689], [10.423, 5.112, 7.921], [10.231, 9.223, 11.718], [2.614, 5.886, 13.97], [10.135, 6.209, 15.129], [5.709, 7.111, 23.658], [9.747, 5.351, 17.948], [2.471, 6.977, 16.55], [7.098, 3.624, 19.794], [4.607, 7.128, 20.067], [1.684, 3.856, 19.463], [8.472, 1.86, 21.896], [1.752, 8.856, 23.285], [4.338, 0.108, 22.186], [7.083, 5.209, 17.778], [9.585, 3.61, 22.185], [5.863, 5.369, 19.504], [5.75, 5.354, 21.702], [4.626, 1.936, 17.917], [2.686, 3.967, 16.498], [9.756, 7.073, 20.131], [8.151, 7.106, 23.711], [2.899, 0.107, 23.709], [3.223, 5.358, 21.897], [9.848, 2.169, 17.922], [0.458, 7.109, 23.657], [4.584, 3.584, 20.005], [5.709, 3.607, 23.66], [0.501, 8.856, 21.7], [2.899, 3.607, 23.713], [1.751, 5.357, 23.285], [8.15, 0.107, 23.709], [7.004, 8.856, 23.286], [4.3, 5.378, 18.176], [1.752, 1.855, 23.285], [2.172, 1.55, 18.554], [0.5, 5.358, 21.699], [7.045, 0.048, 19.242], [0.434, 8.71, 19.517], [7.068, 7.295, 19.244], [3.222, 1.859, 21.896], [8.474, 8.857, 21.896], [8.471, 5.358, 21.895], [8.365, 6.994, 17.694], [3.332, 10.488, 16.057], [4.713, 8.821, 17.985], [9.724, 8.51, 17.974], [8.15, 3.609, 23.712], [5.75, 1.849, 21.703], [3.314, 7.296, 18.299], [0.499, 1.848, 21.701], [1.65, 5.407, 15.516], [2.176, 9.185, 18.614], [7.002, 1.856, 23.287], [5.912, 8.943, 19.622], [3.496, 0.104, 17.968], [0.38, 5.402, 19.63], [0.479, 1.966, 19.511], [8.459, 3.656, 18.25], [4.337, 3.608, 22.189], [3.258, 3.451, 18.325], [2.899, 7.107, 23.71], [5.75, 8.855, 21.702], [10.217, 0.099, 19.958], [9.588, 0.108, 22.184], [7.002, 5.357, 23.287], [3.222, 8.857, 21.896], [0.459, 3.609, 23.655], [4.337, 7.109, 22.186], [5.71, 0.108, 23.658], [0.458, 0.108, 23.657], [9.711, 3.627, 20.054], [6.021, 1.858, 19.436], [7.135, 2.278, 17.613], [9.588, 7.108, 22.184], [5.923, 3.751, 15.754], [10.346, 2.782, 11.966], [3.306, 1.33, 14.504], [7.21, 8.18, 14.219], [0.719, 1.54, 13.564], [0.419, 3.988, 14.427], [9.996, 7.835, 13.636], [8.491, 0.093, 17.046], [1.715, 4.481, 12.033], [3.451, 8.488, 14.261], [1.728, 6.857, 19.432], [7.568, 8.022, 16.305], [4.095, 9.433, 10.251], [4.57, 0.148, 19.991]]}, "structure_after_r2SCAN": {"cell_angstrom": [10.5, 10.5, 29.0], "elements": "O O O O Si O O Si O O O Si O O Si O O Si O O O O O O O O O O Si O Si O Si O O Si O Si O O O O Si O Si O O Si O O Si Si Si O O Si O O O O O Si Si O Si Si O Si Si Si O O O O O O O O O O O Hf Hf O Hf Hf O O O O O O O O O O O O O Hf O Hf O Hf O O O Hf O O O O Hf O O O O O Hf O Hf O Hf Hf Hf Hf Hf Hf Hf Hf O O O Hf Hf O O Hf O O O Hf O Hf Ba O Ag Ag Ag O Ag Ba Ba Ba O O O O", "tags": "10111101010011110011001101001001100010001001010101010111000000010100100111211111222121211122212122222212121112221111221211211111212212222222111211111111111111", "positions_angstrom": [[1.018, 2.086, 9.744], [8.316, 8.392, 5.466], [4.564, 6.953, 11.293], [9.287, 0.826, 10.272], [10.014, 2.269, 10.446], [8.726, 5.068, 12.766], [6.318, 6.711, 5.287], [4.616, 2.508, 11.631], [1.421, 1.264, 5.541], [5.548, 9.652, 13.045], [6.534, 1.057, 5.966], [5.37, 5.598, 5.979], [3.196, 2.549, 12.345], [4.402, 5.102, 9.554], [8.871, 9.974, 11.068], [8.327, 4.183, 15.267], [9.181, 1.003, 5.607], [1.27, 0.757, 8.838], [7.979, 10.444, 12.352], [6.314, 0.075, 10.506], [0.269, 9.429, 5.742], [5.67, 9.144, 5.774], [8.075, 7.552, 12.186], [3.212, 7.411, 9.077], [2.613, 5.385, 7.582], [6.834, 5.643, 10.864], [7.86, 4.992, 8.143], [8.038, 2.604, 7.324], [5.25, 5.483, 10.896], [3.978, 0.631, 5.742], [2.709, 4.539, 6.198], [9.3, 5.974, 10.291], [3.581, 8.038, 10.52], [3.137, 3.019, 6.495], [5.168, 0.045, 8.039], [8.206, 8.943, 8.366], [1.365, 10.012, 9.841], [0.126, 0.5, 6.125], [1.202, 4.577, 5.606], [2.591, 0.856, 7.911], [5.027, 4.122, 11.75], [9.595, 8.329, 7.788], [6.825, 8.054, 6.049], [2.21, 8.142, 11.394], [2.78, 1.459, 6.41], [4.467, 1.765, 10.141], [8.992, 4.563, 5.804], [8.236, 6.1, 11.585], [10.44, 6.802, 5.813], [5.835, 1.736, 12.432], [10.389, 5.257, 6.286], [1.321, 9.552, 11.412], [3.793, 6.082, 8.423], [1.842, 10.349, 12.667], [9.323, 3.469, 9.614], [6.352, 0.168, 12.158], [3.939, 5.173, 5.31], [8.042, 10.459, 7.801], [7.034, 8.044, 7.678], [0.086, 0.824, 7.737], [4.993, 6.322, 7.38], [9.786, 8.22, 6.172], [7.77, 4.099, 6.794], [8.278, 8.953, 9.952], [9.235, 4.966, 9.013], [4.969, 0.27, 9.641], [6.305, 4.276, 6.135], [5.329, 0.082, 6.416], [9.419, 4.821, 14.262], [7.97, 1.132, 6.689], [10.423, 5.112, 7.921], [10.223, 9.246, 11.67], [2.547, 5.905, 13.475], [10.101, 6.247, 14.793], [5.531, 7.339, 23.069], [9.583, 5.602, 17.401], [2.348, 7.092, 16.051], [6.935, 3.843, 19.138], [4.407, 7.36, 19.505], [1.482, 4.1, 18.779], [8.294, 2.088, 21.306], [1.574, 9.085, 22.695], [4.16, 0.336, 21.596], [6.923, 5.509, 17.225], [9.408, 3.838, 21.596], [5.724, 5.58, 18.938], [5.572, 5.582, 21.113], [4.485, 2.125, 17.367], [2.803, 4.057, 15.895], [9.521, 7.314, 19.492], [7.973, 7.334, 23.121], [2.721, 0.336, 23.12], [3.045, 5.586, 21.307], [9.71, 2.374, 17.294], [0.28, 7.338, 23.067], [4.418, 3.78, 19.449], [5.531, 3.835, 23.07], [0.324, 9.084, 21.11], [2.722, 3.835, 23.123], [1.573, 5.585, 22.695], [7.973, 0.335, 23.119], [6.826, 9.084, 22.696], [4.145, 5.58, 17.647], [1.574, 2.083, 22.695], [2.024, 1.764, 18.062], [0.322, 5.586, 21.109], [6.896, 0.252, 18.665], [0.271, 8.951, 18.936], [6.888, 7.466, 18.902], [3.044, 2.087, 21.306], [8.296, 9.085, 21.306], [8.293, 5.587, 21.305], [8.238, 7.247, 17.409], [3.132, 10.64, 15.604], [4.534, 9.009, 17.427], [9.644, 8.769, 17.351], [7.972, 3.837, 23.123], [5.572, 2.078, 21.113], [3.145, 7.496, 17.816], [0.321, 2.077, 21.111], [1.649, 5.477, 15.06], [2.027, 9.385, 18.094], [6.824, 2.084, 22.697], [5.753, 9.161, 19.039], [3.336, 0.311, 17.499], [0.197, 5.61, 19.058], [0.279, 2.197, 18.917], [8.311, 3.87, 17.505], [4.159, 3.837, 21.599], [3.138, 3.628, 17.811], [2.722, 7.335, 23.12], [5.572, 9.083, 21.113], [10.032, 0.332, 19.373], [9.41, 0.336, 21.594], [6.825, 5.585, 22.697], [3.044, 9.086, 21.306], [0.281, 3.838, 23.065], [4.16, 7.338, 21.596], [5.532, 0.337, 23.069], [0.281, 0.336, 23.067], [9.53, 3.842, 19.453], [5.906, 2.074, 18.85], [6.953, 2.462, 17.009], [9.41, 7.336, 21.594], [5.66, 3.946, 15.241], [10.201, 2.725, 11.931], [3.256, 1.559, 14.169], [7.298, 8.051, 14.095], [0.625, 1.61, 13.577], [0.339, 3.998, 14.186], [10.079, 7.937, 13.496], [8.312, 0.297, 16.396], [1.574, 4.461, 11.66], [3.454, 8.601, 14.058], [1.528, 7.085, 18.904], [7.262, 8.328, 16.142], [4.067, 9.54, 10.233], [4.421, 0.348, 19.426]]}, "run_times": ["melt and quench of 2 cells with the learned potential PET-MAD, 64 runs (158 atoms): 1,926 to 5,491 s each on 4 vCPUs (AMD EPYC, Intel Xeon).", "r²SCAN relaxation, 122 runs (158 atoms): 113 to 1,238 s each on 16 vCPUs (AMD EPYC, Intel Xeon).", "HSE06 single point, 3 runs (158 atoms): 436 to 869 s each on 16 vCPUs (AMD EPYC, Intel Xeon)."]}